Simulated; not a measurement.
{"formula": "C28H24Co2N6O12", "space_group": "P-1", "property": "magnetic ground state among collinear orders", "method": {"name": "r²SCAN+rVV10", "program": "dft", "known_error": "On insulators without a U in our tests, it told rightly whether a magnet has a net moment or is an antiferromagnet in 124 of 135, missed measured ordered moments by 0.4 μB on average, and gave an order to 9 of 22 that really have none. Its competing phases and elements may have used any of our builds. Put on one zero, their energies agreed within 0.13 meV per atom in nine of ten, but about one magnetic run in fifty ended in another state."}, "notes": ["The formula unit of a net moment is CoC₁₄O₆N₃H₁₂.", "The moments are spins alone, and a site's is that within a sphere whose radius is about 0.4 of its atom's shortest bond.", "A label such as O1 counts that element's sites, in the structure's order.", "Without a U, the gap in r²SCAN+rVV10 of a compound with moments on an open d shell can be several times too narrow."], "caution": "Some of these results are doubtful; see the notes after them.", "values": {"magnetic_order": "antiferromagnetic", "kind_of_order_is_decided_in_this_method": false, "net_moment_μB_per_formula_unit": 0.0, "site_moments_μB": {"Co": [2.43, -2.43], "O1": [0.05, -0.05], "O3": [0.05, -0.05]}, "list_of_orders": [{"order": "spins opposed in all of the Co–Co pairs at 4.28 Å, none at 7.69 Å, all at 7.83 Å and none at 7.93 Å", "energy_meV_per_magnetic_atom": -0.4}, {"order": "spins opposed in all of the Co–Co pairs at 4.28 Å, all at 7.69 Å, none at 7.83 Å and none at 7.93 Å", "energy_meV_per_magnetic_atom": -0.4}, {"order": "spins opposed in all of the Co–Co pairs at 4.28 Å, all at 7.69 Å, all at 7.83 Å and none at 7.93 Å", "energy_meV_per_magnetic_atom": -0.4}, {"order": "spins opposed in all of the Co–Co pairs at 4.28 Å, none at 7.69 Å, all at 7.83 Å and all at 7.93 Å", "energy_meV_per_magnetic_atom": -0.4}, {"order": "the ground state's order (spins opposed in all of the Co–Co pairs at 4.28 Å, none at 7.69 Å, none at 7.83 Å and all at 7.93 Å)", "energy_meV_per_magnetic_atom": -0.4}, {"order": "parallel spins", "energy_meV_per_magnetic_atom": 0}]}, "structure": {"cell": {"a": 7.69, "b": 7.828, "c": 11.696, "alpha": 101.84, "beta": 96.76, "gamma": 98.39}, "sites": [["N", "2i", 0.0171, 0.3113, 0.1454], ["N", "2i", 0.1542, 0.3189, 0.4549], ["N", "2i", 0.3066, 0.0904, 0.9577], ["H", "2i", 0.0415, 0.1477, 0.8147], ["H", "2i", 0.0622, 0.2749, 0.5035], ["H", "2i", 0.0599, 0.9673, 0.4086], ["H", "2i", 0.2146, 0.714, 0.1201], ["H", "2i", 0.224, 0.6148, 0.904], ["H", "2i", 0.2265, 0.434, 0.5078], ["H", "2i", 0.2595, 0.234, 0.1814], ["H", "2i", 0.29, 0.0241, 0.8708], ["H", "2i", 0.4829, 0.3897, 0.9208], ["H", "2i", 0.4383, 0.1517, 0.6809], ["H", "2i", 0.5254, 0.4519, 0.8081], ["H", "2i", 0.4867, 0.3879, 0.4155], ["Co", "2i", 0.0119, 0.3941, 0.3177], ["C", "2i", 0.034, 0.1944, 0.9076], ["C", "2i", 0.108, 0.7299, 0.0559], ["C", "2i", 0.1143, 0.6735, 0.9363], ["C", "2i", 0.1566, 0.2403, 0.1122], ["C", "2i", 0.169, 0.177, 0.9933], ["C", "2i", 0.1966, 0.0118, 0.3996], ["C", "2i", 0.23, 0.6959, 0.3431], ["C", "2i", 0.2638, 0.1917, 0.4211], ["C", "2i", 0.2776, 0.8109, 0.6587], ["C", "2i", 0.3042, 0.888, 0.3638], ["C", "2i", 0.4369, 0.248, 0.4046], ["C", "2i", 0.4462, 0.0648, 0.031], ["C", "2i", 0.4567, 0.8754, 0.6324], ["C", "2i", 0.4781, 0.9439, 0.3476], ["O", "2i", 0.0688, 0.6556, 0.3614], ["O", "2i", 0.1829, 0.9153, 0.7036], ["O", "2i", 0.2256, 0.6421, 0.6353], ["O", "2i", 0.3181, 0.5787, 0.3083], ["O", "2i", 0.456, 0.4712, 0.8726], ["O", "2i", 0.5122, 0.8657, 0.8641]], "relaxed_in": "r²SCAN+rVV10", "starting_structure": "a measured one from the Crystallography Open Database"}, "ground_state": {"method": "r²SCAN+rVV10", "program": "dft", "energy_above_hull_meV_per_atom": 178}, "notes_on_the_results": {"notes": ["By their coarse meshes of k-points, the list's energies can be several meV off.", "The lowest orders that were compared lie within 1 meV per magnetic atom of each other, so in this method the crystal would order only below about 10 K, if at all, unless other pairs of spins couple more strongly.", "Started from a learned potential's guess instead, DFT relaxes the crystal into another form, with space group P-1 and 9.15 Å³ per atom, which is 4 meV per atom lower. That form is antiferromagnetic, with moments of up to 2.43 μB within atomic spheres.", "The magnetic order is undecided, since the lowest states are too close to rank with confidence. One of them has a net moment of 3.0 μB per formula unit, and the values are for another. Spins are opposed in all of the Co–Co pairs at 4.28 Å. The spins form alternating (001) layers, 4.1 to 7.2 Å apart.", "This is the lowest state found from 17 collinear starts. The list's distances and energies, per Co, are from rougher runs with fewer k-points, on the structure relaxed from parallel spins. With the full k-points, and relaxed only where that promised a gain, this state lies 0.4 meV per Co below parallel spins. Relaxing this order promised next to no gain, so its structure is the one to which the parallel start relaxed. The order that is lowest in the list has no final run to set against this one, so the pattern of the opposed spins is in doubt. In the rougher runs, an opposed order at −0.4 meV per Co has a gap in r²SCAN+rVV10 that is 0.05 eV wider than parallel spins'. The list leaves out further states, from −0.4 up."]}}